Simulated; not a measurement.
{"series": "infrared bands: on hydroxylated monoclinic HfO₂(-111), with 2.3 terminal OH and 2.3 bridging OH per nm²: a precursor of Si binds at O–H and loses Cl as HCl", "what_changes": "the rest of the precursor", "about": "These values are gathered from the members' own records, and the series may have further members that aren't given here. A pair of members is compared in the methods that have both. The methods disagree on it if two put it in opposite orders, each by more than any stated margin, and it's otherwise too close to tell if one is within that margin. Signs are counted likewise. A percentage is null where the mean size is within the margin. Agreement between methods doesn't show that they're right.", "quantities": [{"quantity": "the harmonic wavenumber of the highest heavy-atom stretch of O on A and M, after the step, in cm⁻¹", "methods_and_checks": ["Plane-wave PAW DFT on slabs in VASP 6.6.1, with each method's force constants at its own minimum, for the atoms around the named group alone. In the quantity's name, M stands for an added group's central atom, A for one of the face's own atoms other than C, N, O or a chalcogen, and Hal for a halogen. A mean is over r²SCAN+rVV10's modes of that motion, by our code's assignment, whatever their phase or intensity, so neither it nor a highest mode need be where a member's band peaks. The other methods' modes are matched to those. Anharmonicity, which these values lack, lowers a stretch of H by about 4%, or more if it's hydrogen-bonded. Against 27 measured bands of groups on oxides and nitrides, mostly as powders or films, r²SCAN+rVV10's wavenumbers (with anharmonicity for stretches of H, and otherwise harmonic) are a median 1.5% off, or 27 cm⁻¹, with 11 too high. 25 are within 6%, and the worst is 9% off. Of 24 differences of 20 cm⁻¹ or more between like bands, 19 have the right sign, and their median error is 60%. 2 more measured bands couldn't be matched with a calculated one. 1 hadn't finished, and couldn't turn the verdict. That missed our marks, which were a median of 2.5%, nine in ten within 6%, four signs in five, and differences to 50%."], "members": [{"member": "Si(nPr)Cl₃", "note": "Here it's the highest heavy-atom stretch of O on Hf and Si.", "r²SCAN+rVV10": 885.0, "rev-vdW-DF2": 856.0, "PBEsol": 872.0}, {"member": "SiCl₄", "note": "Here it's the highest heavy-atom stretch of O on Hf and Si.", "r²SCAN+rVV10": 911.0, "rev-vdW-DF2": 879.0, "PBEsol": 886.0}, {"member": "Si₂Cl₆", "note": "Here it's the highest heavy-atom stretch of O on Hf and Si. Its own record lists a doubt.", "r²SCAN+rVV10": 881.0, "rev-vdW-DF2": 850.0, "PBEsol": 860.0}], "agreement": {"margin": 10.0, "all methods": {"on_each_member's_sign": {"agree": 3, "disagree": 0}, "on_each_pair's_order": {"agree": 2, "disagree": 0, "too_close_to_tell": 1}}, "rev-vdW-DF2 against r²SCAN+rVV10": {"on_each_member's_sign": {"agree": 3, "disagree": 0}, "on_each_pair's_order": {"agree": 2, "disagree": 0, "too_close_to_tell": 1}, "mean_difference": -30.7, "mean_absolute_difference_as_percent_of_the_mean_size": 3.4, "mean_absolute_difference_in_changes_between_members_as_percent_of_their_mean_size": 10.0}, "PBEsol against r²SCAN+rVV10": {"on_each_member's_sign": {"agree": 3, "disagree": 0}, "on_each_pair's_order": {"agree": 2, "disagree": 0, "too_close_to_tell": 1}, "mean_difference": -19.7, "mean_absolute_difference_as_percent_of_the_mean_size": 2.2, "mean_absolute_difference_in_changes_between_members_as_percent_of_their_mean_size": 40.0}}}]}